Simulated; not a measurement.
{"formula": "Ta2O5", "space_group": "C2", "property": "large polarons", "method": {"name": "r²SCAN, by Fröhlich's model and Feynman's solution of it, from the band masses, the Born charges and the vibrations at Γ", "program": "dft", "known_error": "In our tests on six simple semiconductors and halides, the electrons' coupling lay within 20% of the value that follows from measurements in five (listed by Devreese, arXiv:cond-mat/0004497) and was half of it in CuCl (whose measured phonon we took from memory), and holes, edges of d or f bands and compounds of Pb, Bi or Po weren't tested."}, "notes": ["The values leave out spin–orbit coupling.", "The remaining notes are on the crystal's structure and ground state.", "The gap in r²SCAN is typically 20 to 30% too narrow, by our tests."], "caution": "Some of these results are doubtful; see the notes after them.", "values": {"electron_frohlich_coupling": null, "electron_polaron_binding_meV": null, "electron_polaron_mass_m_e": null, "hole_frohlich_coupling": null, "hole_polaron_binding_meV": null, "hole_polaron_mass_m_e": null, "mean_longitudinal_polar_phonon_meV": null}, "structure": {"cell": {"a": 6.028, "b": 5.129, "c": 5.768, "beta": 118.21}, "sites": [["Ta", "4c", 0.1906, 0, 0.7938], ["O", "2a", 0, 0.7608, 0], ["O", "4c", 0.0751, 0.3295, 0.8522], ["O", "4c", 0.1751, 0.9763, 0.4597]], "relaxed_in": "r²SCAN", "starting_structure": "a calculated one from the Materials Project"}, "ground_state": {"method": "r²SCAN", "program": "dft", "energy_above_hull_meV_per_atom": 413, "magnetic_order": "none"}, "notes_on_the_results": {"notes": ["A vibration at Γ is too near zero to tell whether the crystal would distort. It lies at 21i cm⁻¹, and its kinetic energy is 58% O and 42% Ta. The model can't be solved with that vibration. ε∞, which doesn't depend on the vibrations, is 5.49.", "The remaining notes are on the crystal's structure and ground state.", "The crystal lies 413 meV per atom above another structure of this formula, one built by analogy with a form of Nb₂O₅, in space group C2/c."]}, "run_times": {"this_property": ["r²SCAN DFPT Γ-point phonons, permittivity and Born charges with their ground state (7 atoms, 128 k-points, further k-points of its own for the field's response): 26 s on 4 vCPUs (Intel Xeon 6975P-C).", "r²SCAN DFPT Γ-point phonons with their ground state (7 atoms, 486 k-points): 1.9 min on 4 vCPUs (Intel Xeon Platinum 8488C).", "r²SCAN single point with band energies, 5 runs (7 atoms, 128 k-points): from 5 s (bands at 10 k-points) to 10 s (bands at 189 k-points) on 4 vCPUs (AMD EPYC), summing to 33 s.", "Together these used 11 vCPU-minutes."]}}